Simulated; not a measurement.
{"formula": "CsNpBS4", "space_group": "P2_1/m", "property": "Mössbauer parameters", "of": {"nucleus": "237Np"}, "method": {"name": "r²SCAN", "program": "dft", "known_error": "In our tests its isomer shifts missed 6 measured ones by 6 mm/s on average, of a range of 92."}, "notes": ["The parameters are for atoms at rest. They are calculated with harder PAW data than usual. Velocities are for the γ ray of 59.54 keV. The coupling is eQVzz, for the ground level's tabulated quadrupole moment Q of +3886 mb (Stone, IAEA, INDC(NDS)-0833, 2021).", "The isomer shift is against NpAl₂, from the density at the nucleus by a straight line that is fitted to the measured shifts of 6 sites. So few sites, of which only one is in a metal, make the known error itself unsure. The one of Np(VI) was missed by 16 mm/s when it was left out of the fit. We haven't compared this nucleus's calculated couplings with measured ones.", "Spin–orbit coupling is left out, which can move the gradients at and beside Np. In our tests it moved some heavy elements' by next to nothing, and Bi's in Bi₂Se₃ by over half.", "The gradients are those of the magnetic state, whose order, uneven filling of the orbitals or slight distortion can give a site a gradient or an asymmetry that the structure's symmetry forbids.", "The remaining notes are on the crystal's structure and ground state.", "A partly filled 5f shell has several states in r²SCAN, and a calculation can end in one that is up to 0.1 eV per atom above the lowest, with another gap and another ranking of the magnetic orders.", "The ground state's moments on neptunium are the spins alone, without the orbital moments that spin–orbit coupling brings. The real moments on neptunium, and their order, may be quite different, or they may vanish.", "r²SCAN puts the filled 5f levels of neptunium too high and the empty ones too low, so the real gap may be much wider than r²SCAN's.", "r²SCAN can choose the wrong magnetic order, or give one to a crystal that really has none."], "caution": "The crystal's structure or ground state is in some doubt; see the notes after the results.", "values": {"sites": {"Np": {"isomer_shift_mm_per_s": 1, "quadrupole_coupling_mm_per_s": null}}}, "structure": {"cell": {"a": 6.036, "b": 6.41, "c": 9.234, "beta": 106.06}, "sites": [["Cs", "2e", 0.2295, 0.25, 0.4345], ["Np", "2e", 0.6886, 0.25, 0.9539], ["B", "2e", 0.1485, 0.25, 0.8359], ["S", "2e", 0.1582, 0.25, 0.0479], ["S", "2e", 0.8395, 0.25, 0.7077], ["S", "4f", 0.3191, 0.0072, 0.8005]], "relaxed_in": "r²SCAN", "starting_structure": "a calculated one from the Alexandria database"}, "ground_state": {"method": "r²SCAN", "program": "dft", "energy_above_hull_meV_per_atom": 26, "magnetic_order": "ferromagnetic", "kind_of_order_is_decided_in_this_method": false}, "notes_on_the_results": {"notes": ["At Np the calculation gives a quadrupole coupling eQVzz of −56.31 mm/s, from Vzz = −28.8 at 46° to its shortest bond (to S) and η = 0.86, with Vzz in 10²¹ V/m².", "No quadrupole coupling is given as a value, since the f shell may be partly filled, and this calculation can't be relied on for which of its orbitals are filled.", "No hyperfine field is given, since at Np it usually comes mostly from the 5f electrons' orbital moment, which needs spin–orbit coupling.", "The remaining notes are on the crystal's structure and ground state.", "The magnetic order is undecided, since the lowest states are too close to rank with confidence."]}, "run_times": {"this_property": ["r²SCAN single point with electric field gradients (14 atoms, 120 k-points, spin-polarised, 800 eV cutoff): 47 s on 16 vCPUs (AMD EPYC)."]}}